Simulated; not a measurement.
{"formula": "Hf2Ti3In", "space_group": "Pmc2_1", "property": "magnetic ground state among collinear orders", "method": {"name": "r²SCAN", "program": "dft", "known_error": "On metals with no moment on V to Ni or in an f shell in our tests, it told rightly whether a magnet has a net moment or is an antiferromagnet in 4 of 7, gave moments to 7 of 18 that have no magnetic order, and made weak magnets' moments several times too large. Its competing phases and elements may have used any of our builds. Put on one zero, their energies agreed within 0.13 meV per atom in nine of ten, but about one magnetic run in fifty ended in another state."}, "notes": ["The moments are spins alone, and a site's is that within a sphere whose radius is about 0.4 of its atom's shortest bond.", "A label such as Hf1 counts that element's sites, in the structure's order.", "The values with spin–orbit coupling rest on a further run, with no atom moved and the spins started along c. All the others leave it out."], "caution": "Some of these results are doubtful; see the notes after them.", "values": {"magnetic_order": "antiferromagnetic", "kind_of_order_is_decided_in_this_method": true, "net_moment_μB_per_formula_unit": 0.0, "site_moments_μB": {"Hf1": [0.07, -0.07], "Hf2": [0.14, -0.14], "Ti1": [0.63, -0.63], "Ti2": [0.84, -0.84]}, "with_spin_orbit": {"sizes_of_spin_moments_μB": {"Ti": {"from": 0.04, "to": 0.83}}}, "without_it_on_the_same_k_points": {"sizes_of_spin_moments_μB": {"Ti": {"from": 0.04, "to": 0.83}}}, "list_of_orders": [{"order": "the ground state's order (spins opposed in half of the Ti1–Ti2 pairs at 2.87 Å, all of the Ti2–Ti2 pairs at 2.90 Å and none of the Ti1–Ti1 pairs at 5.20 Å)", "energy_meV_per_magnetic_atom": -5.8}, {"order": "spins opposed in half of the Ti1–Ti2 pairs at 2.87 Å, all of the Ti2–Ti2 pairs at 2.90 Å and all of the Ti1–Ti1 pairs at 5.20 Å (0.4 to 0.7 μB on Ti)", "energy_meV_per_magnetic_atom": -3.2}, {"order": "spins opposed in all of the Ti1–Ti2 pairs at 2.87 Å, none of the Ti2–Ti2 pairs at 2.90 Å and none of the Ti1–Ti1 pairs at 5.20 Å (0.4 μB on Ti)", "energy_meV_per_magnetic_atom": 0}]}, "structure": {"cell": {"a": 4.881, "b": 9.023, "c": 5.394}, "sites": [["Hf", "2a", 0, 0.0767, 0], ["Hf", "2b", 0.5, 0.2516, 0.1712], ["Ti", "2a", 0, 0.2486, 0.524], ["Ti", "2a", 0, 0.4347, 0.9651], ["Ti", "2b", 0.5, 0.0874, 0.6737], ["In", "2b", 0.5, 0.413, 0.6612]], "relaxed_in": "r²SCAN", "starting_structure": "a calculated one from the Alexandria database"}, "ground_state": {"method": "r²SCAN", "program": "dft", "energy_above_hull_meV_per_atom": 84}, "notes_on_the_results": {"notes": ["By their coarse meshes of k-points, the list's energies can be several meV off.", "Spins are parallel out to 2.88 Å, and opposed in all of the Ti1–Ti2 pairs at 2.91 Å and in all of the Ti2–Ti2 pairs at 2.94 Å. DFT often gives a metal weak moments that the real one lacks, so this one's may not be real.", "This is the lowest state found from 18 collinear starts. The list's distances and energies, per magnetic atom, are from rougher runs with fewer k-points, on the structure relaxed from parallel spins. With the two compared states relaxed and with the full k-points, this state lies 9.1 meV per magnetic atom below the state that parallel spins led to. Some spins of a parallel start turned over by themselves, so there is no relaxed parallel state to compare with. The list leaves out further states, from +0.9 up. The atoms that count as magnetic here are 2/3 of the Ti."]}}